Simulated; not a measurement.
{"formula": "TiAu4", "space_group": "I4/m", "property": "dilute substitutional solute", "of": {"solute": "W"}, "method": {"name": "r²SCAN supercell, relaxed in a fixed cell and corrected for its strain", "program": "dft", "known_error": "In pure non-magnetic metals, plain r²SCAN missed 22 measured heats of solution by 0.13 eV on average and up to 0.5, 32 changes of volume by 0.6 Å³ and up to 3.8, with transition metals' the worst, and 18 bindings with a vacancy by 0.07 eV and up to 0.2, and all three heats at saturation were 0.3 to 0.7 eV too high; no compound was checked; no magnet was checked in this functional."}, "notes": ["One atom of W took the place of one of Au or Ti in an antiferromagnetic supercell of 60 atoms that repeats every 10.0 Å, and the atoms were relaxed in the fixed cell. Each of two unlike sites was calculated.", "The values leave out spin–orbit coupling."], "caution": "Some of these results are doubtful; see the notes after them.", "values": {"heat_of_solution_from_its_element_eV": null, "heat_of_solution_at_saturation_eV": null, "change_of_volume_Å3_per_solute_atom": null}, "structure": {"cell": {"a": 6.51, "c": 4.008}, "sites": [["Ti", "2a", 0, 0, 0], ["Au", "8h", 0.206, 0.3947, 0]], "relaxed_in": "r²SCAN", "starting_structure": "a calculated one from the Materials Project"}, "ground_state": {"method": "r²SCAN", "program": "dft", "energy_above_hull_meV_per_atom": 0, "magnetic_order": "antiferromagnetic"}, "notes_on_the_results": {"notes": ["With the W on Au, a check fails. It changes the moments of atoms over 5.0 Å away by up to 0.6 μB, so the supercell has left the crystal's magnetic state. So the numbers below are only as calculated, and none counts as a value.", "Its heat of solution on Au is 1.63 eV, counted from bcc W (space group Im-3m). That is for the growth of the host that favours the solute most, with a chemical potential, counted from the element at 0 K, of −0.03 eV for Au, in equilibrium with solid TiAu₂ from our own calculations. The heat would be 2.15 eV on Ti, in the growth that favours each. So those differences needn't be site preferences. The W prefers the site of Au to that of Ti by 0.65 eV where the host is grown poorest in Au, and the site of Au to that of Ti by 0.49 eV where it is poorest in Ti. None of the compounds of W that were calculated would form first in that growth, so the heat at saturation is the same. The higher the heat at saturation, the less dissolves.", "With the W on Au, relaxing moves the nearest atoms: 9 Au by under 0.01 Å on average; 3 Ti by 0.17 Å inwards on average. The W ends 0.05 Å off the site, and as nearest neighbours has 3 Ti at 2.69 to 2.76 Å and 9 Au at 2.84 to 2.92 Å. By the cell's stress and the host's bulk modulus, each atom of W would shrink the crystal by 3.9 Å³, or 23% of a mean atom's volume. The W has next to no moment.", "On Ti the W would change the volume by +1.2 Å³, has a moment of 0.75 μB, and has 12 Au at 2.86 to 2.89 Å.", "No site between the atoms was calculated. Each cell was relaxed again after the W had been pushed 0.3 Å off its place, so that no symmetry could hold it. That gained no more than 0.02 eV. A lower form may still have been missed. Zero-point motion and the entropy of vibrations are left out.", "The remaining notes are on the crystal's structure and ground state.", "Learned potentials relaxed some other structures of this formula and put them higher, and DFT didn't calculate them, so one may still be lower.", "Only some starts reach its moments, and DFT often gives such a metal moments that the real one lacks, so this one's may not be real."]}, "run_times": {"this_property": ["Choice of a supercell: 2 s on 16 vCPUs (AMD EPYC).", "r²SCAN single point (10 atoms, 864 k-points, spin-polarised): 40 s on 16 vCPUs (AMD EPYC).", "r²SCAN single point, 8 runs: from 38 s (10 atoms, 864 k-points, spin-polarised) to 8.8 min (60 atoms, 144 k-points, spin-polarised) on 16 vCPUs, summing to 32 min.", "r²SCAN relaxation in a fixed cell, 7 runs (60 atoms, 16 k-points): from 2.1 min (6 steps) to 8.7 min (spin-polarised, 7 steps) on 16 vCPUs (Intel Xeon), summing to 31 min.", "Together these used 17 vCPU-hours.", "Its runs, timed or not, include those on the perfect crystal, but not any shared ones behind its elements' energies and its competing phases."]}}